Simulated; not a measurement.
{"material": "amorphous SiO₂/largely crystalline HfO₂ with an oxide layer of Pm, at 3.6×10¹⁴ cations/cm²", "family": "thinner and thicker dipole layers between amorphous silica and largely crystalline hafnia", "design": {"dopant": "Pm", "codopant": null, "share": 50, "cations": 4}, "added_cations_1e14_per_cm2": {"Pm": 3.63}, "method": "Learned potentials made this structure. NEP89 quenched the two films, and PET-MAD relaxed them, and then, with every mass set to 25 u, melted the middle of the stack at 5000 K, held it at 3200 K for 4.5 ps, cooled it to 1400 K in 9 ps and then to 100 K, and relaxed it. r²SCAN in our DFT code at 500 eV (PAW, Γ point, dipole correction) then relaxed it for up to 12 steps, towards 0.12 eV/Å. Atoms tagged 0 stayed where the potentials put them, and those tagged 2 moved as one body. The undoped stacks' and crystalline oxides' values were calculated beforehand in our DFT code, with the same PAW files. A threshold shift is the vacuum step of a blank, which is the same stack with a layer of HfO₂, less this stack's. The learned potential is poor for open 4f shells, so it melted La in place of Pm, and only the DFT relaxation tells the two apart. There Pm is trivalent, with its 4f electrons held in the core, so their levels are left out of the gap. The blank's layer has as many cations as this one. What HSE06 adds to the blank is taken from a blank with eight. No cell was tested for whether bonds still join the silica to the hafnia.", "check_against_measurements": "At this dose the method failed its check. With La, Al and Y, mean shifts from the blank were 0.165 V off, where predicting no shift gives 0.166, though the three came out in the measured order. From the stack with no layer, which wasn't the check's zero, they were 0.05 V off. The measured values were interpolated or scaled from other doses, and the other elements and quantities are unchecked at this one. No measured shift was compared for Pm.", "limits": "There is no silicon channel, gate metal or fixed charge, and the layer was put at the interface by hand. The potentials have no explicit long-range electrostatics. PET-MAD's energies favour large dipoles more than r²SCAN's do, so it probably exaggerates differences between layers. The slab's free faces can set its gap. The melt's height is fixed by an assumed volume for each oxide, which the added thickness mostly repeats.", "note": "This is one small glass. Its step scatters from glass to glass by 0.6 to 1.2 V, depending on the layer, so only the mean of many is a prediction. A state's shares are as our DFT code divides it among the atoms, and another division would give other shares.", "caution": "Some of these results are doubtful; see the notes after them.", "zero_of_the_shifts": "The blank only adds HfO₂ to HfO₂, which should shift nothing, yet its vacuum step lies 0.21 ± 0.05 V from that of the stack with no layer, for an unknown cause. So the zero of these shifts is unsure by about that much, and those from the blank were mostly more negative than the measured ones.", "threshold_shift_of_all_cells_V": {"mean": -0.421, "standard_error": 0.082, "cells": 128, "mean_from_the_stack_with_no_layer": -0.207}, "r2SCAN": {"vacuum_step_hafnia_less_silica_eV": -1.879, "slab_gap_eV": 3.142, "highest_filled_state_shares": {"Si": 0.02, "O": 0.96, "Hf": 0.01, "Pm": 0.01}, "lowest_empty_state_shares": {"Si": 0.0, "O": 0.39, "Hf": 0.61, "Pm": 0.01}, "threshold_shift_V": 0.522, "largest_force_left_eV_per_angstrom": 1.361, "dopants": {"Pm": {"effective_coordination_number": 4.65, "oxygen_bond_angstrom": 2.317, "share_of_its_oxygens_on_Si": 0.48, "share_of_its_oxygens_on_Hf": 0.57}}, "Si_O_Si_bridges": 43, "oxygens_on_one_Si": 10, "O_O_bonds": 0}, "structure_from_the_learned_potentials": {"cell_angstrom": [10.5, 10.5, 28.0], "elements": "Si Si O O O O Si Si O Si Si Si O O Si O O O O O Si Si Si O Si Si O O Si Si O Si O O O O O Si Si O O O O O O O O O O O Si O Si O O O Si O O O Si O O O O O O O O Si Si O O O O O O O O Hf Hf O Hf Hf O O Hf O O Hf Hf O O O Hf O O O O O O O Hf O O Hf Hf Hf Hf O O Hf Hf O O O Hf Hf O O O O O O Hf O O Hf Hf O O O O Hf O O Hf O O O Hf O Hf O Pm O O O O Pm Pm Pm O O", "tags": "0101000101110111110101010110000011101111000110111011010110100001100110101222221122222221122112121212111111122221122122211121221212122111112211111111111111", "positions_angstrom": [[0.085, 1.847, 6.279], [0.937, 7.972, 9.21], [5.733, 1.923, 8.942], [1.699, 2.477, 11.37], [9.48, 2.924, 5.648], [9.494, 8.159, 6.219], [8.336, 3.964, 6.275], [9.782, 8.782, 11.477], [6.788, 7.422, 5.989], [3.277, 2.146, 11.188], [6.83, 1.993, 10.093], [6.672, 6.352, 15.428], [6.843, 3.628, 5.7], [3.546, 6.406, 11.409], [4.907, 7.225, 11.176], [4.221, 2.606, 12.447], [6.078, 6.053, 11.351], [9.315, 10.333, 11.438], [8.656, 5.58, 6.17], [9.615, 8.316, 13.044], [0.212, 9.227, 6.57], [0.659, 3.7, 11.208], [4.4, 2.756, 8.546], [10.365, 3.588, 12.627], [8.275, 7.118, 6.651], [8.857, 6.792, 9.578], [0.713, 8.575, 10.732], [4.267, 8.167, 5.208], [3.259, 9.254, 5.958], [3.869, 7.798, 8.326], [1.657, 8.867, 5.847], [5.261, 3.991, 5.961], [9.171, 3.171, 14.777], [8.309, 5.423, 10.199], [1.692, 7.105, 13.162], [4.216, 2.88, 5.336], [5.118, 8.436, 12.184], [8.028, 0.479, 12.159], [7.198, 4.915, 11.267], [3.661, 3.124, 9.908], [1.594, 2.156, 5.73], [10.28, 0.24, 6.083], [2.362, 7.375, 8.754], [4.818, 7.812, 9.638], [5.755, 7.05, 16.652], [8.092, 7.309, 8.271], [8.306, 1.708, 9.478], [3.557, 0.579, 11.131], [6.692, 3.466, 10.744], [3.715, 9.208, 7.528], [8.887, 3.369, 13.214], [8.655, 7.941, 10.688], [5.203, 6.975, 5.887], [7.895, 4.565, 12.715], [8.313, 3.641, 7.855], [7.515, 9.94, 13.329], [8.39, 8.738, 14.095], [0.012, 2.103, 7.88], [10.412, 6.707, 9.127], [4.516, 6.73, 7.326], [3.172, 1.799, 6.007], [5.078, 5.465, 5.261], [3.427, 1.845, 7.618], [1.348, 5.153, 11.279], [10.158, 3.495, 9.943], [3.462, 0.288, 5.45], [4.916, 3.97, 7.573], [8.403, 1.922, 12.692], [6.706, 0.777, 11.218], [9.313, 2.744, 8.749], [2.364, 5.877, 12.375], [0.502, 9.185, 8.188], [1.313, 0.183, 14.088], [4.222, 4.323, 20.98], [1.746, 2.568, 22.737], [4.555, 6.073, 22.791], [9.805, 2.566, 22.792], [1.746, 6.07, 22.738], [3.266, 2.69, 15.304], [4.074, 6.029, 17.416], [3.112, 9.57, 21.264], [6.995, 9.572, 22.736], [5.7, 7.819, 22.366], [0.448, 4.315, 22.367], [4.222, 0.821, 20.98], [1.695, 7.821, 20.779], [0.448, 7.817, 22.366], [3.012, 7.773, 17.101], [2.796, 6.102, 19.109], [0.451, 0.816, 22.367], [8.363, 9.569, 21.264], [0.149, 9.395, 18.835], [0.247, 6.232, 19.067], [9.475, 0.818, 20.979], [4.49, 3.712, 14.087], [6.945, 7.816, 20.779], [2.746, 9.578, 19.028], [1.746, 9.568, 22.737], [7.971, 9.571, 19.162], [6.996, 6.072, 22.739], [4.298, 2.669, 19.272], [0.275, 7.594, 16.893], [5.745, 3.979, 19.142], [10.276, 4.348, 17.365], [5.373, 6.031, 18.977], [1.474, 7.81, 18.603], [9.348, 6.144, 17.489], [3.111, 6.072, 21.265], [5.698, 0.819, 22.367], [4.554, 9.569, 22.791], [6.993, 2.568, 22.736], [3.595, 2.541, 17.293], [9.205, 9.672, 17.308], [9.806, 6.067, 22.789], [1.695, 4.32, 20.781], [5.995, 2.444, 14.566], [8.362, 2.566, 21.265], [8.362, 6.067, 21.264], [4.552, 2.573, 22.792], [7.844, 5.453, 16.157], [7.74, 0.548, 17.064], [5.494, 9.26, 18.398], [9.472, 4.315, 20.98], [5.083, 1.064, 17.278], [3.112, 2.572, 21.264], [6.945, 0.819, 20.78], [9.271, 9.36, 15.286], [5.697, 4.321, 22.368], [6.575, 0.568, 18.64], [6.942, 4.321, 20.781], [8.091, 6.071, 19.118], [1.695, 0.822, 20.779], [9.473, 7.818, 20.977], [6.753, 7.642, 18.63], [2.559, 0.693, 17.018], [8.166, 7.883, 17.264], [3.99, 9.726, 17.043], [3.927, 9.529, 15.13], [4.224, 7.821, 20.978], [9.805, 9.567, 22.791], [1.301, 0.574, 18.612], [1.826, 2.552, 18.655], [1.299, 4.53, 18.612], [2.692, 4.54, 17.139], [0.911, 1.979, 15.035], [5.608, 5.385, 14.682], [5.207, 4.049, 17.188], [2.91, 4.818, 13.459], [7.388, 7.529, 14.503], [7.375, 2.872, 16.172], [1.417, 8.564, 14.731], [4.722, 10.458, 13.004], [7.194, 2.601, 18.838], [10.464, 0.815, 17.111]]}, "structure_after_r2SCAN": {"cell_angstrom": [10.5, 10.5, 28.0], "elements": "Si Si O O O O Si Si O Si Si Si O O Si O O O O O Si Si Si O Si Si O O Si Si O Si O O O O O Si Si O O O O O O O O O O O Si O Si O O O Si O O O Si O O O O O O O O Si Si O O O O O O O O Hf Hf O Hf Hf O O Hf O O Hf Hf O O O Hf O O O O O O O Hf O O Hf Hf Hf Hf O O Hf Hf O O O Hf Hf O O O O O O Hf O O Hf Hf O O O O Hf O O Hf O O O Hf O Hf O Pm O O O O Pm Pm Pm O O", "tags": "0101000101110111110101010110000011101111000110111011010110100001100110101222221122222221122112121212111111122221122122211121221212122111112211111111111111", "positions_angstrom": [[0.085, 1.847, 6.279], [0.94, 8.001, 9.237], [5.733, 1.923, 8.942], [1.788, 2.682, 11.555], [9.48, 2.924, 5.648], [9.494, 8.159, 6.219], [8.336, 3.964, 6.275], [9.706, 8.875, 11.5], [6.788, 7.422, 5.989], [3.35, 2.263, 11.29], [6.818, 2.078, 10.081], [6.171, 6.616, 15.334], [6.843, 3.628, 5.7], [3.444, 6.589, 11.409], [4.861, 7.289, 11.166], [4.342, 2.635, 12.554], [5.991, 6.086, 11.275], [9.222, 10.428, 11.482], [8.656, 5.58, 6.17], [9.434, 8.448, 13.106], [0.212, 9.227, 6.57], [0.679, 3.823, 11.138], [4.4, 2.756, 8.546], [10.253, 3.609, 12.461], [8.275, 7.118, 6.651], [8.856, 6.846, 9.589], [0.645, 8.65, 10.756], [4.267, 8.167, 5.208], [3.259, 9.254, 5.958], [3.869, 7.798, 8.326], [1.657, 8.867, 5.847], [5.261, 3.991, 5.961], [9.36, 3.5, 14.686], [8.326, 5.477, 10.222], [1.598, 7.191, 13.226], [4.216, 2.88, 5.336], [5.162, 8.468, 12.178], [7.936, 0.607, 12.174], [7.153, 5.003, 11.228], [3.698, 3.127, 9.931], [1.594, 2.156, 5.73], [10.28, 0.24, 6.083], [2.362, 7.375, 8.754], [4.812, 7.87, 9.631], [5.14, 7.429, 16.389], [8.092, 7.309, 8.271], [8.317, 1.76, 9.546], [3.49, 0.676, 11.188], [6.667, 3.556, 10.7], [3.715, 9.208, 7.528], [8.814, 3.503, 13.172], [8.621, 8.001, 10.696], [5.203, 6.975, 5.887], [7.823, 4.68, 12.689], [8.313, 3.641, 7.855], [7.266, 10.033, 13.229], [8.125, 8.897, 14.066], [0.012, 2.103, 7.88], [10.41, 6.746, 9.162], [4.516, 6.73, 7.326], [3.172, 1.799, 6.007], [5.078, 5.465, 5.261], [3.427, 1.845, 7.618], [1.251, 5.319, 11.25], [10.242, 3.541, 9.854], [3.462, 0.288, 5.45], [4.916, 3.97, 7.573], [8.281, 1.999, 12.863], [6.639, 0.915, 11.227], [9.313, 2.744, 8.749], [2.278, 6.014, 12.373], [0.502, 9.185, 8.188], [0.886, 0.27, 14.059], [3.233, 4.864, 20.758], [0.756, 3.108, 22.516], [3.565, 6.613, 22.569], [8.815, 3.106, 22.57], [0.756, 6.611, 22.516], [3.035, 3.042, 15.216], [3.332, 6.539, 17.221], [2.122, 10.11, 21.042], [6.005, 10.112, 22.514], [4.71, 8.359, 22.144], [-0.542, 4.855, 22.145], [3.232, 1.361, 20.759], [0.705, 8.361, 20.557], [-0.542, 8.357, 22.144], [2.307, 8.352, 16.838], [1.981, 6.654, 18.878], [-0.539, 1.356, 22.145], [7.373, 10.109, 21.042], [-0.578, 9.944, 18.519], [-0.533, 6.78, 18.921], [8.485, 1.358, 20.758], [4.545, 3.873, 14.162], [5.955, 8.357, 20.557], [1.927, 10.139, 18.832], [0.756, 10.108, 22.516], [7.1, 10.153, 18.951], [6.007, 6.612, 22.517], [4.424, 3.267, 18.881], [-0.306, 7.87, 16.669], [5.672, 4.765, 18.558], [9.398, 4.67, 17.503], [4.613, 6.633, 18.755], [0.724, 8.354, 18.373], [8.665, 6.65, 17.392], [2.121, 6.612, 21.043], [4.708, 1.359, 22.145], [3.564, 10.109, 22.569], [6.003, 3.108, 22.514], [3.118, 3.164, 17.223], [8.402, 10.296, 17.191], [8.816, 6.607, 22.567], [0.705, 4.86, 20.559], [6.173, 3.112, 14.944], [7.372, 3.106, 21.044], [7.372, 6.607, 21.042], [3.562, 3.113, 22.571], [7.15, 5.646, 16.295], [6.994, 1.147, 16.867], [4.729, 9.824, 18.103], [8.483, 4.855, 20.759], [4.316, 1.543, 17.094], [2.122, 3.112, 21.042], [5.955, 1.359, 20.558], [8.806, 9.71, 15.28], [4.707, 4.861, 22.146], [5.749, 1.31, 18.431], [5.952, 4.861, 20.56], [7.158, 6.454, 18.882], [0.705, 1.362, 20.558], [8.483, 8.358, 20.755], [5.935, 8.244, 18.402], [1.791, 1.349, 16.77], [7.525, 8.378, 17.2], [3.26, 10.325, 16.746], [3.626, 10.012, 14.924], [3.234, 8.361, 20.756], [8.815, 10.107, 22.569], [0.572, 1.192, 18.388], [1.486, 3.1, 18.714], [0.586, 5.038, 18.486], [1.924, 5.007, 16.95], [1.036, 2.396, 14.384], [5.308, 5.762, 14.299], [4.434, 4.785, 16.9], [2.832, 4.862, 13.315], [7.192, 7.666, 14.53], [7.863, 3.293, 16.37], [0.845, 8.707, 14.636], [4.72, 10.448, 12.891], [6.978, 3.179, 18.717], [9.564, 1.56, 17.134]]}, "notes_on_the_results": {"known_limit": "Where our DFT code holds a lanthanide's 4f shell in the core, it uses pslibrary's PAW files with an added f projector. That projector was set by agreement with VASP, so a repeat in VASP isn't wholly independent. "}, "run_times": ["melt and quench of 2 cells with the learned potential PET-MAD, 64 runs (154 atoms): 2,827 to 5,290 s each on 4 vCPUs (AMD EPYC).", "r²SCAN relaxation in our DFT code, 128 runs (154 atoms): 116 to 854 s each on 16 vCPUs (AMD EPYC, Intel Xeon).", "HSE06 single point in our DFT code, 4 runs (154 atoms): 492 to 603 s each on 16 vCPUs (AMD EPYC)."]}